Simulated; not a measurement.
{"film": "amorphous In–Sc oxide (In:Sc = 5:1)", "defect": "one H in an oxygen vacancy", "series": "Single H atoms in oxygen vacancies in amorphous In–Sc oxide (In:Sc = 5:1), from site to site", "method": "Plane-wave PAW DFT in our DFT code, at the one k-point (¼, ¼, ¼) and at the film's own fixed lattice. r²SCAN found the structures, with the middle of a smooth cutoff at 330 eV in the searches and then at 540 eV. HSE06, DD-PBE0 and HISS are single points at those structures, at 510 eV. DD-PBE0 has 1/ε∞ = 0.246 of exact exchange, by the film's calculated ε∞, and HISS is a double range-separated hybrid. An even number of electrons was relaxed without spin, and then tested for a lower magnetic state in r²SCAN, but in the hybrids only at saddles with a narrow gap. \"HSE06, relaxed\" is no single point, but has each structure converged again in HSE06. At each charge DFT relaxed starting structures about the site, and for a full shell that stayed there a learned potential proposed more. The lowest form at the site was taken, which needn't be the lowest in the cell. Where hops were searched, it then settled, step by step, into any lower minimum that it reaches with its electrons kept, either over less than 0.2 eV or, if that minimum is no hop away, by a way no higher than its lowest hop. Values are for the settled form unless they say otherwise. Only forms with the H on metal were searched, and a hydroxyl beside trapped electrons may lie lower, as one did by 1.1 eV in r²SCAN in a cell of amorphous SnO₂. Further electrons count as the defect's if a metal within 4.2 Å of the H has a good share of them, so their trap may be a new bond beside it. Some starts at −1 moved metals, an O or the H by 1 to 3 Å to make room for one, and how fast such a form arises is unknown. The learned potential followed up only the first round of those starts, and only where that gave a new or lower form. A formation energy has the Fermi level at the conduction edge, counts O from ½O₂ and H from ½H₂ at rest, and has Kumagai and Oba's correction for a charge's images. A level (q/q′) is the Fermi level at which those charges tie. Levels are counted from the same method's conduction edge in the perfect cell, with its atoms at rest, so a negative one is in the gap and a positive one in the band. That edge is at Γ, from a 2×2×2 mesh. Electrons that spread over more than a quarter of the atoms are the band's, and give no value. Atoms' shares and charges, lengths and harmonic wavenumbers are r²SCAN's. A free energy adds the ideal gas and three modes for each atom that comes or goes, and no other change in the film's vibrations or edges. To see whether the glass itself had relaxed, each full shell's form was undone, with any missing O put back in the best of up to 25 holes. A form one hop away wasn't, and may include such a gain. It's the end of one of the lowest few hops, and others may end lower. A metal counts as bonded to O and to H within 2.65 and 2.45 Å for In and 2.7 and 2.5 Å for Sc. A bond to O is broken or made if it passes that by 0.15 Å on both sides. Coordinates are in Å from the O, the vacant site, the H or the middle of two H.", "film's_making": "The film is modelled by 6 cubic and periodic cells of 150 atoms, with no surface and no hydrogen of their own. They're fully oxidised (In at +3, Sc at +3), so no cation dopes them, and they have no carriers. A learned potential cooled each from a melt, at 30 K/ps from 1,900 to 700 K, at no pressure. Its cations began mixed at random, and cells so small can't show whether they would separate. 2 more of this film's cells were dropped for beginning to crystallise. r²SCAN relaxed the cells to zero pressure, though a cube keeps a shear stress, mostly of 1 to 2 GPa, and aged them: it put a vacancy (neutral, and +2) or a proton at each O, or a hydride beside each metal atom, relaxed, undid that and relaxed again, and kept forms that were over 0.04 eV lower with no O–O or metal–metal bond. A wider search can still find lower ones. A sputtered or ALD film isn't made so, and its structure may differ.", "known_errors": "A random sample of defects was repeated, across some tens of amorphous oxides of In or Sn with various other cations. At the same structures, 34 r²SCAN levels differed in VASP by 0.03 eV, and 70 formation energies by 0.05 (root mean squares; 2 and 4% of the gap). From each method's conduction edge, 136 levels lay on average 0.53 eV higher in r²SCAN than in the RPA with G₀W₀'s edge, and 0.38 higher in HSE06 (20 and 14% of G₀W₀'s gap). DD-PBE0's and HISS's differed from the RPA's by 2 and 4% of it (root mean squares), though their gaps are 19 and 23% wider. None of those was a one-electron level, or that of a hydroxyl's own search. The following tests are of the same methods in amorphous In–Ga–Zn oxides, and not in this film. At 34 sites r²SCAN's search was repeated with twice the effort and another seed. Of their 60 forms, 49 kept their energy within 0.05 eV. Seven came out lower, by up to 0.4 eV (about 30% of r²SCAN's gap), and four higher, by up to 0.75. Forms in five compositions were relaxed again in cells eight times as large, in r²SCAN at the lower cutoff and with no new search. Some bare vacancies then gave their electrons to the band, and fell by 0.4 to 1.5 eV (30% of r²SCAN's gap or more), so the small cell can hold forms that a film wouldn't. They were all three neutral ones whose filled level lay within 0.3 eV of the conduction edge, three of 13 from there to 0.7, and seven of nine at +1 within 0.6, but none of 13 deeper forms. With electrons kept at the defect, 39 levels moved by 0.05 eV (root mean square; 4% of that gap), and 81 formation energies by 0.06, but 20 others, in which more than five atoms move over 0.5 Å, by 0.18 (15%). Those tests were made before starts that rearrange the film were added at −1. With about twice the starts, that form's energy then stayed within 0.05 eV at 11 of 16 sites, fell at two, by up to 0.7 eV (about half of r²SCAN's gap), and rose at three, by up to 0.5. In cells eight times as large, 20 forms with two electrons trapped beside one H were relaxed again too. Five of the nine whose filled level lay over r²SCAN's conduction edge or within 0.3 eV of it gave them to the band, but none of 11 deeper ones. With their electrons kept, their levels moved by 0.05 eV (root mean square; 3% of r²SCAN's gap).", "lab_check": "Nothing that this method gives for defects in this film has been checked against measurements. Against six measured amorphous oxides with Sn or Mg, HSE06's gaps were on average 31% too narrow, and HISS's and DD-PBE0's 12 and 15% off (root mean squares). What follows is of the same method in oxides of In, Ga and Zn alone. We found no measured thermodynamic level or formation energy of this defect in an amorphous film, so those and their trends with composition are unchecked. In crystalline ZnO, r²SCAN makes H on an O site a shallow donor, as is observed. Five of hydrogen's harmonic wavenumbers in crystalline ZnO and In₂O₃ were 5.3% from measured ones in r²SCAN (root mean square, with the stretches' anharmonicity taken out), which just misses our bar of 5%. This defect's two were 8% low and 5% high. HSE06's gap of amorphous InGaZnO₄ is 21% under measured ones, and DD-PBE0's and HISS's are 8 to 9% over.", "cell": {"atoms": "In50 Sc10 O90", "side_Å": 12.49, "film's_density_g/cm³": 6.45}, "site": "cell 1, site 101 (In4), an O that was chosen at random, apart from its cell's others", "that_O_in_the_perfect_film": {"its_metals_(and_how_many_O_each_has)": "In at 2.06 Å (5 O), In at 2.17 Å (5 O), In at 2.28 Å (6 O), In at 2.44 Å (5 O)", "Bader_charge_e": -1.28, "electron's_potential_energy_over_the_mean_at_O_eV": -0.74, "atoms_within_3.5_Å_xyz": "O 0.00 0.00 0.00; In -0.26 -2.04 0.06; In 0.73 1.23 -1.63; In 1.51 0.44 1.65; In -2.32 0.63 -0.41; O 2.31 1.59 -0.27; O -1.27 1.57 -2.00; O -2.44 0.96 1.60; O 0.24 1.31 3.00; O -1.78 -2.62 -1.13; O 0.89 -1.31 3.00; O -1.50 -2.42 1.88; O 3.22 -0.69 1.09"}, "cell's_gap_eV": {"r²SCAN": 1.65, "HSE06": 2.55, "DD-PBE0": 3.21, "HISS": 3.41, "HSE06, relaxed": 2.61}, "calculated_static_permittivity_in_the_correction": 18.0, "charges": [{"charge": "+1", "starting_structures": "29", "hydrogen_is": "H on metal", "hydrogen": [{"nearest_O_Å": 2.628, "its_metals": "In at 1.80 Å (4 O), In at 1.97 Å (5 O)", "Bader_charge_e": -0.44}], "from_the_chosen_site_Å": 0.48, "film's_change": {"furthest_move": "In by 1.03 Å", "move_over_0.5_Å": "6 In and 7 O", "bonds_broken": "12 In–O", "bonds_made": "11 In–O"}, "atoms_within_3.5_Å_xyz": "H 0.00 0.00 0.00; In -0.50 -1.64 0.57; In 1.30 1.00 1.09; O 1.88 1.50 -1.07; O -1.79 -1.86 -1.05; In 0.35 1.20 -2.50; O -0.08 1.08 2.67; O 2.80 -0.58 0.66; In -2.82 0.15 -0.93; O -1.62 1.32 -2.19; O -2.74 0.87 1.06; O 0.48 -1.69 2.54; O 0.49 3.00 0.87; O 0.77 -3.25 0.24", "H's_wavenumbers_cm⁻¹": [1576, 958, 531], "formation_energy_eV": {"r²SCAN": 3.11, "HSE06": 2.88, "DD-PBE0": 3.19, "HISS": 3.3, "HSE06, relaxed": 2.9}, "of_which_the_images'_correction_in_r²SCAN_eV": 0.07, "a_lower_form_one_hop_away": {"hop": "from H on metal to a hydroxyl", "barrier_in_r²SCAN_eV": 0.84, "formation_energy_eV": {"r²SCAN": 2.18, "HSE06": 1.91, "DD-PBE0": 2.23, "HISS": 2.49, "HSE06, relaxed": 1.94}}, "to_add_for_a_free_energy_eV": {"note": "Those two gases can't be in equilibrium together. In H₂, water sets a far lower potential for O, which wasn't calculated."}}, {"charge": "0", "starting_structures": "10, of which 7 gave electrons to the conduction band", "hydrogen_is": "H on metal", "hydrogen": [{"nearest_O_Å": 2.615, "its_metals": "In at 1.84 Å (4 O), In at 2.02 Å (4 O)", "Bader_charge_e": -0.4}], "trapped_electrons": {"of_the_highest_filled_level": "In with 4 O has 22% (and gains 0.52 e), In with 5 O has 10% (and gains 0.15 e)", "closest_of_those_metals": "In–In at 3.18 Å, against 3.40 in the perfect film"}, "from_the_chosen_site_Å": 1.35, "film's_change": {"furthest_move": "In by 0.24 Å", "bonds_made": "1 In–O"}, "trapped_electrons'_Kohn–Sham_level_eV": {"r²SCAN": -0.07, "HSE06": -0.5, "DD-PBE0": -1.13, "HISS": -0.99, "HSE06, relaxed": -0.49}, "formation_energy_eV": {"r²SCAN": 4.41, "HSE06": 4.26, "DD-PBE0": 4.27, "HISS": 4.6, "HSE06, relaxed": 4.26}}, {"charge": "−1", "starting_structures": "83, of which 3 gave electrons to the conduction band, 6 went to another place or bonding and 1 trapped their charge elsewhere in the film", "hydrogen_is": "H on metal", "hydrogen": [{"nearest_O_Å": 2.3, "its_metals": "In at 1.82 Å (4 O), In at 2.07 Å (5 O)", "Bader_charge_e": -0.46}], "trapped_electrons": {"of_the_highest_filled_level": "In with 4 O has 29% (and gains 0.94 e), In with 5 O has 5% (and gains 0.14 e), In with 5 O has 5% (and gains 0.12 e)", "closest_of_those_metals": "In–In at 3.10 Å, against 3.40 in the perfect film"}, "from_the_chosen_site_Å": 2.97, "film's_change": {"furthest_move": "O by 0.49 Å", "bonds_made": "1 In–O"}, "atoms_within_3.5_Å_xyz": "H 0.00 0.00 0.00; In -1.30 1.25 0.26; In 1.62 0.20 1.27; O 1.28 -1.81 0.61; In 1.27 1.07 -1.89; O -0.76 1.65 -1.78; O 0.02 1.65 1.95; In -0.06 -2.33 -1.08; O 0.29 -0.83 -2.50; O 2.59 1.38 -0.23; O -2.28 -1.25 -1.47; O -1.36 -2.95 0.35; Sc -1.83 0.03 -2.86; O 1.12 -0.64 3.18", "H's_wavenumbers_cm⁻¹": [1518, 1001, 481], "trapped_electrons'_Kohn–Sham_level_eV": {"r²SCAN": -0.7, "HSE06": -1.21, "DD-PBE0": -1.85, "HISS": -1.73, "HSE06, relaxed": -1.22}, "formation_energy_eV": {"r²SCAN": 4.2, "HSE06": 3.9, "DD-PBE0": 3.6, "HISS": 3.97, "HSE06, relaxed": 3.84}, "of_which_the_images'_correction_in_r²SCAN_eV": 0.09, "to_add_for_a_free_energy_eV": {"note": "Those two gases can't be in equilibrium together. In H₂, water sets a far lower potential for O, which wasn't calculated."}}], "level_(+1/−1)_from_the_conduction_edge_eV": {"r²SCAN": 0.54, "HSE06": 0.51, "DD-PBE0": 0.21, "HISS": 0.33, "HSE06, relaxed": 0.47}, "that_level_with_the_lower_forms_one_hop_away_eV": {"r²SCAN": 1.01, "HSE06": 0.99, "DD-PBE0": 0.69, "HISS": 0.74, "HSE06, relaxed": 0.95}, "stable_charge_at_the_conduction_edge,_before_any_hop": {"r²SCAN": "+1", "HSE06": "+1", "DD-PBE0": "+1", "HISS": "+1", "HSE06, relaxed": "+1"}, "those_methods_agree_on_it": true, "notes": ["At charge +1, the film doesn't go back once the defect is undone, but in r²SCAN stays 0.17 eV over where it began.", "At charge 0, in r²SCAN, HSE06 and relaxed HSE06, the highest filled level lies over the conduction edge or within 0.6 eV of it, so in a larger cell the band may take its electrons."], "note_on_the_runs": "A run of rough relaxations has up to four, with the time of all and the steps of the longest.", "run_times": ["rough r²SCAN relaxations of a search, in our DFT code, 51 runs (150 atoms): 57 to 1,149 s each on 4 vCPUs (AMD EPYC, AMD EPYC 9755, Intel Xeon).", "relaxations with a learned potential, and not DFT, 3 runs (150 atoms): 6 to 7 s each on one shared H100.", "r²SCAN relaxation and single point, in our DFT code, 5 runs (150 atoms): 217 to 533 s each on 8 vCPUs (AMD EPYC, Intel Xeon).", "single points in HSE06, DD-PBE0, HISS, with the search for lower states, in our DFT code, 2 runs (150 atoms): 43 to 167 s each on one H100.", "HSE06 relaxation and single point, in our DFT code, 3 runs (150 atoms): 22 to 57 s each on one H100.", "r²SCAN force constants by finite differences, in our DFT code, 3 runs (150 atoms): 195 to 351 s each on 8 vCPUs (AMD EPYC, Intel Xeon).", "single points in HSE06, DD-PBE0, HISS, with the search for lower states, in our DFT code, 2 runs (150 atoms): 1,009 to 1,077 s each on 16 vCPUs (AMD EPYC, Intel Xeon).", "the molecule O₂ in each method, in our DFT code (2 atoms): 246 s on 8 vCPUs (AMD EPYC).", "the molecule H₂ in each method, in our DFT code (2 atoms): 141 s on 8 vCPUs (AMD EPYC).", "HSE06 relaxation and single point, in our DFT code (150 atoms): 350 s on 16 vCPUs (AMD EPYC).", "single points in r²SCAN, HSE06, DD-PBE0, HISS, with the search for lower states, in our DFT code (150 atoms): 2,241 s on 32 vCPUs (AMD EPYC).", "single points in HSE06, with the search for lower states, in our DFT code (150 atoms): 34 s on one H100."]}